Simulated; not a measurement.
{"film": "amorphous In–Ga–Zn oxide (In:Ga:Zn = 3:1:1)", "defect": "one added H", "method": "Plane-wave PAW DFT in VASP 6.6.1, with the potentials In_d, Ga_d_GW, Zn, O and H, at 450 eV, in a periodic amorphous cell of about 72 metal atoms, made self-consistent at the one k-point (¼, ¼, ¼). Each run begins with a rough one in PBEsol, which in a charged cell gives a BRMIX warning, as it starts from neutral atoms. Every run is a single point at a structure that r²SCAN relaxed in our DFT code, in a cell that a learned potential had quenched. A defect's structure is a minimum from a search about one site. It needn't be the lowest there, nor its charge the stable one. The cell has one defect for about 100 O, and a uniform background cancels any charge. Its O are matched to the perfect film's by the least movement, which also names any vacant site, and a distance from the defect is from the nearest of that site and its H. r²SCAN and LAK are meta-GGAs, and HSE06 is a screened hybrid. A shift is a core electron's binding energy, as XPS sees it, less its element's mean in the perfect cell. An initial-state shift has no hole, and is that of the depth of r²SCAN's 1s level, for the metals too. A shift with the hole comes from the cost in total energy of taking an electron from one atom's O 1s, In 3d, Ga 2p or Zn 2p shell and out of the cell, while the valence electrons relax, without spin, and the atoms and the other core electrons are held. That cost less the 1s level's depth is set against its mean over eight O, or two atoms of that metal, drawn at random from the perfect cell, and the difference is added to the initial-state shift. A defect's cell is aligned with the perfect one on the levels of the half of the atoms that lie furthest from the defect. The atoms described are any hydroxyl's O, the nearest metal to any H on metal and, where electrons are trapped, the nearby metal or pair of metals whose spheres gain most s electrons in r²SCAN. Beside an H, those must also match the metals that hold the electrons in our DFT code. If that leaves no O or no metal, the most changed one is added, which is that within 4 Å whose 1s level the defect moves most, up or down. In, Ga and Zn count as bonded to O within 2.65, 2.35 and 2.5 Å, and to H within 2.45, 2.2 and 2.25, and H to O within 1.3.", "film's_making": "The film is modelled by 8 cubic, periodic and stoichiometric cells of 168 atoms, with no surface and no hydrogen of their own. A learned potential cooled each from a melt, at 10 K/ps from 1,900 to 700 K, at no pressure. r²SCAN relaxed the cells to zero pressure, though a cube keeps a shear stress of about 1 GPa, and aged them: it put a vacancy (neutral, and +2) or a proton at each O, or a hydride beside each metal atom, relaxed, undid that and relaxed again, and kept any form that was over 0.04 eV lower with no O–O or metal–metal bond. A wider search can still find lower ones. A sputtered or ALD film isn't made so, and its structure may differ.", "known_errors": "An initial-state shift can have the wrong sign beside a defect: in our first 450 or so defects, r²SCAN's hole added 0.4 to 1.0 eV at a hydroxyl, and took 0.3 to 1.0 eV from a metal with trapped electrons, 0.2 ± 0.1 from a hydride's metal and 0.1 ± 0.2 from an O beside a vacancy. Beside a charged defect that was alone, with no free carriers, the shifts would be roughly 0.2 eV higher for each positive charge and lower for each negative one, which can be 100% of them, and that isn't added. The few drawn atoms leave the zero of the shifts with a hole unsure by about 0.04 eV, or 8% of a shift of 0.5 eV. In five defects' cells, a cutoff of 600 eV or four k-points moved r²SCAN's shifts by at most 0.01 eV, or 2% of their mean size. Between gases, such shifts were within about 5% of those of PySCF with all electrons, though each metal had only two or three gases. No larger cell was tried, and no second code has repeated a film.", "lab_check": "Against hydroxyls' measured O 1s shifts in eight crystalline hydroxides and oxyhydroxides, r²SCAN's were 14% (0.16 eV) off on average, mostly too small, which passes our bar of 25%. LAK's and HSE06's were 12% off. In amorphous InGaZnO₄, ZnGa₂O₄ and ZnAl₂O₄, seven separations of O 1s from a metal's line, less the same in that metal's own oxide, were 92% (0.23 eV) off in r²SCAN, which misses that bar, though the sources themselves scatter by 0.1 to 0.3 eV. The shifts of metal–metal bonds in GaSe and InSe had the right sign and were 33% too small, but are too few for a test. No shift at a vacancy or a hydride was checked.", "series": "XPS shifts: added H atoms in amorphous In–Ga–Zn oxide (In:Ga:Zn = 3:1:1)", "cell": {"name": "cell 1, site 127", "atoms_with_no_defect": "In42 Ga14 Zn14 O98", "side_Å": 13.01, "film's_density_g/cm³": 6.27}, "charge": "−1", "hydrogen_is": "H on metal", "atoms_within_4_Å_of_the_defect_or_described_below,_by_their_numbers_in_this_cell,_xyz_in_Å": "H 168: 0.00 0.00 0.00; In 13: -1.20 -0.78 1.27; In 15: -1.05 1.28 -0.97; O 126: 1.58 -1.39 -0.98; O 115: -2.56 0.02 -0.13; O 92: -1.00 2.24 0.99; O 97: 2.33 1.26 0.71; Ga 46: 0.35 -1.42 -2.32; O 94: 0.04 -2.58 1.30; O 127: -0.49 0.21 -2.88; Zn 68: 2.86 0.02 -0.74; Zn 56: 0.85 2.70 0.95; O 117: -0.52 -0.09 3.04; O 134: -1.37 -1.95 -2.04; Ga 47: 1.28 -2.96 -0.06; O 137: 0.37 2.65 -1.87; Ga 45: 2.37 0.90 2.75; Zn 58: -0.88 1.77 3.17; Zn 57: 1.58 -2.50 2.47; O 107: 2.76 0.44 -2.73; O 74: 2.81 -0.95 2.56; O 147: 1.17 2.42 2.88", "about_this_form": ["This form came from a search for H on metal, which usually isn't the lowest at this charge: in r²SCAN a hydroxyl beside a metal–metal bond is often lower.", "The film doesn't go back once this defect is undone, so its changes include a lasting rearrangement."], "atoms": [{"line": "O 1s of atom 127", "is": "the most changed O within 4 Å", "neighbours_(and_how_many_O_each_metal_has)": "Ga at 1.92 Å (4 O), Ga at 1.97 Å (5 O), In at 2.20 Å (6 O), In at 2.26 Å (5 O)", "from_the_defect_Å": 2.93, "in_the_perfect_film": "Ga at 1.91 Å (5 O), Ga at 2.08 Å (5 O), In at 2.18 Å (6 O), In at 2.19 Å (6 O)", "moved_from_there_Å": 0.09, "initial-state_shift_in_r²SCAN_eV": 0.65, "of_which_the_change_from_the_perfect_film_eV": 0.44, "shift_with_the_hole_eV": {"r²SCAN": 0.71, "LAK": 0.71, "HSE06": 0.72}}, {"line": "In 3d of atom 13", "is": "the nearest metal to an H on metal", "neighbours": "O at 2.02, 2.11, 2.19 and 2.19 Å; H at 1.91 Å; nearest metal In at 3.04 Å", "from_the_defect_Å": 1.91, "in_the_perfect_film": "O at 2.03, 2.09, 2.15, 2.25 and 2.31 Å; nearest metal In at 3.06 Å", "moved_from_there_Å": 0.29, "initial-state_shift_in_r²SCAN_eV": 0.24, "of_which_the_change_from_the_perfect_film_eV": -0.22, "shift_with_the_hole_eV": {"r²SCAN": 0.06, "LAK": 0.03, "HSE06": 0.07}}], "other_atoms_within_4_Å": {"columns": "the atom (and its neighbours), its distance from the defect in Å, its initial-state shift in r²SCAN, and the change in that from the perfect film, in eV", "rows": ["In 15 (5 O and 1 H, was 6 O) 1.92 0.07 0.05", "O 126 (Ga2Zn, was In2GaZn) 2.32 0.04 -0.34", "O 115 (In2Zn2) 2.56 0.20 -0.34", "O 92 (InZn3) 2.65 -0.28 -0.13", "O 97 (InGaZn2) 2.74 -0.10 -0.03", "Ga 46 (4 O, was 5 O) 2.75 0.17 0.01", "O 94 (In2GaZn) 2.89 0.72 -0.10", "Zn 68 (4 O) 2.95 -0.08 -0.45", "Zn 56 (4 O) 2.98 -0.15 -0.01", "O 117 (In2Zn) 3.09 -0.35 -0.17", "O 134 (InGa2) 3.14 -0.12 0.14", "Ga 47 (4 O) 3.23 0.15 -0.32", "O 137 (In3Ga) 3.27 0.31 -0.03", "Ga 45 (5 O) 3.74 -0.20 0.04", "Zn 58 (5 O) 3.74 -0.24 -0.03", "Zn 57 (4 O) 3.85 0.46 0.07", "O 107 (In3Zn) 3.91 0.17 -0.06", "O 74 (In2GaZn) 3.92 0.13 -0.07", "O 147 (InGaZn2) 3.94 -0.24 -0.02"]}, "initial-state_shifts_in_r²SCAN_of_the_cell's_98_O": {"mean_change_from_the_perfect_film_of_the_12_within_4_Å_eV": -0.06, "greatest_eV": {"here": 0.9, "at_the_same_sites_in_the_perfect_film": 0.86}, "number_over_+0.8_eV": {"here": 1, "at_the_same_sites_in_the_perfect_film": 3}}, "rough_addition_to_the_shifts_beside_the_defect_if_it_were_alone,_with_no_background_or_free_carriers,_as_a_point_charge_in_the_film's_calculated_static_permittivity_eV": -0.19, "mean_seconds_for_one_hole_on_16_vCPUs,_with_the_last_two_starting_from_r²SCAN's_orbitals": {"the start in PBEsol": 325, "r²SCAN": 525, "LAK": 694, "HSE06": 2772}, "run_times": ["r²SCAN ground state, with core levels and field gradients, in VASP, 2 runs (168 to 169 atoms): 529 to 750 s each on 16 vCPUs (Intel Xeon).", "single points with a core hole in r²SCAN, then LAK, then HSE06, in VASP, 2 runs (169 atoms): 4,024 to 4,612 s each on 16 vCPUs (AMD EPYC).", "LAK ground state, with core levels and field gradients, in VASP (169 atoms): 831 s on 16 vCPUs (AMD EPYC).", "HSE06 ground state, with core levels and field gradients, in VASP (169 atoms): 3,105 s on 16 vCPUs (AMD EPYC)."]}